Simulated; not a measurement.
{"material": "amorphous Si₇₄Ca₂₆ oxynitride with 35% N", "family": "silicate glasses and oxynitrides", "design": {"base": "Si", "second": "Ca", "second_percent": 26, "third": null, "third_percent": 0, "fourth": null, "fourth_percent": 0, "nitrogen": 35}, "nominal_atomic_percent": {"Ca": 10.48, "N": 20.89, "O": 38.8, "Si": 29.83}, "method": "One cell of this glass, which learned potentials quenched from the melt and DFT then relaxed. One cell's values scatter about the glass's. Springs kept the hot anions from pairing. So fast a quench leaves more disorder than a real glass has, and the composition may really crystallise or unmix. VASP then calculated the cells in r²SCAN+rVV10 at one k-point, without spin. A cell counts as relaxed if no force is over 0.15 eV/Å. A learned potential proposes how the ions follow a strain or a field, and directions in which it slides are pinned. That can leave one cell's modulus a fifth too high. The moduli are Voigt's averages, an upper bound. Neighbours are counted within 1.32 times the cation's usual distance to its three nearest anions, and their means are over the cations. The mean bond length averages each kind of bond's median. The formation energy is from the elements' crystals and molecules, whose runs had their own cutoff and k-meshes, with no correction. The electrons' responses are plain r²SCAN's. The spectrum is of independent electrons on a finer mesh, with the empty bands raised by HSE06's shift. Tauc's line is fitted where α is 30,000 to 200,000 per cm, and no gap is given where it ends well below the cells' lowest transitions. The index is at 633 nm, from ε∞ in a finite field, with that spectrum's dispersion.", "check_against_measurements": {"summary": "Against measurements on dense films and bulk glasses of oxides and oxynitrides, this method's mean error, and its root-mean-square error in a change, were: density 1% low and 5% (45 cases); Young's modulus 18% low and 21% (29 cases); index 1% high and 3% (34 cases); dielectric constant κ 3% low and 37% (76 cases); Tauc gap 13% low and 23% (31 cases, and 1 with no value). Over amorphous materials of all sorts, they were 1% high and 2% for 50 bond lengths, and 1% high and 13% for 53 coordination numbers. No formation energy or thermal conductivity was compared.", "properties": {"density": {"bar": "met", "least_change_taken_as_resolved": "12%"}, "Young's modulus": {"bar": "missed, with an error in a change of 21% (23% among films), against a bar of 11% and 64% for predicting no change", "least_change_taken_as_resolved": "26%"}, "refractive index": {"bar": "missed, with an error in a change of 4.1% among films, against a bar of 3.5% and 19% for predicting no change", "least_change_taken_as_resolved": "7%"}, "dielectric constant κ": {"bar": "missed, with an error in a change of 37% (45% among films), against a bar of 15% and 90% for predicting no change", "least_change_taken_as_resolved": "57%"}, "Tauc gap": {"bar": "missed, with an error in a change of 23%, against a bar of 9% and 39% for predicting no change", "least_change_taken_as_resolved": "26%"}, "mean bond length": {"bar": "missed, with an error in a change of 2.7% among films, against a bar of 2% and 22% for predicting no change", "least_change_taken_as_resolved": "4%"}, "mean coordination number": {"bar": "missed, with an error in a change of 13% (15% among films), against a bar of 10% and 69% for predicting no change", "least_change_taken_as_resolved": "17%"}}}, "atoms_in_the_cell": {"Ca": 11, "N": 22, "O": 40, "Si": 31}, "density_g_per_cm3": 2.684, "youngs_modulus_gpa": 99.698, "mean_coordination": 4.619, "mean_bond_length_angstrom": 1.957, "formation_energy_ev_per_atom": -2.366, "static_dielectric_constant": 8.041, "refractive_index": 1.717, "tauc_gap_ev": 5.304, "bulk_modulus_gpa": 70.676, "shear_modulus_gpa": 39.41, "electronic_dielectric_constant": 2.885, "hse06_gap_between_levels_at_gamma_ev": 4.121, "failures": [], "structure_from_the_learned_potential": {"cubic_cell_side_angstrom": 11.203, "positions_angstrom": {"Ca": [[1.171, 5.507, 5.668], [5.891, 6.052, 7.568], [9.696, 4.683, 0.567], [10.8, 7.505, 8.777], [3.627, 2.783, 0.973], [7.314, 2.189, 6.256], [2.606, 9.885, 0.084], [7.771, 9.188, 7.628], [9.314, 1.729, 2.095], [5.437, 0.268, 2.515], [2.07, 8.376, 3.119]], "N": [[10.208, 5.637, 7.277], [9.01, 6.033, 4.653], [2.595, 9.966, 8.256], [3.605, 1.509, 3.324], [4.242, 5.0, 0.606], [1.323, 0.663, 6.274], [8.875, 9.359, 1.16], [1.71, 7.15, 7.824], [10.456, 10.293, 5.157], [9.331, 10.03, 9.683], [6.308, 9.319, 2.342], [11.17, 3.108, 6.668], [5.763, 6.362, 2.775], [1.859, 0.742, 1.166], [0.547, 5.5, 1.518], [0.014, 4.257, 4.001], [6.846, 2.092, 9.349], [1.628, 2.773, 10.613], [11.155, 7.71, 4.088], [2.458, 3.254, 5.456], [8.561, 8.738, 3.978], [4.13, 3.274, 9.596]], "O": [[1.406, 6.264, 10.244], [4.019, 7.727, 1.84], [2.712, 6.752, 4.62], [8.082, 7.233, 10.835], [10.663, 0.927, 11.145], [5.579, 7.149, 0.038], [1.412, 8.982, 6.001], [5.143, 6.098, 5.381], [10.013, 8.083, 6.537], [8.526, 3.4, 7.694], [8.998, 3.206, 4.992], [6.345, 7.848, 8.803], [1.5, 8.151, 0.92], [6.79, 9.529, 10.615], [2.248, 1.88, 8.058], [9.2, 6.891, 2.101], [0.451, 0.082, 8.891], [10.861, 1.55, 4.323], [3.917, 8.051, 6.702], [3.87, 6.002, 9.187], [7.865, 0.475, 0.328], [3.485, 10.269, 2.212], [5.701, 3.378, 7.215], [7.859, 10.839, 5.934], [1.962, 4.438, 8.416], [1.441, 10.875, 3.695], [2.277, 3.67, 2.69], [10.511, 7.241, 11.11], [7.772, 7.006, 6.891], [0.006, 2.867, 1.558], [8.674, 4.0, 2.508], [8.281, 11.079, 3.288], [6.088, 4.719, 9.515], [5.822, 1.911, 0.869], [4.513, 4.018, 3.78], [9.369, 1.364, 8.913], [8.357, 2.887, 11.043], [6.907, 4.384, 4.471], [4.658, 8.482, 4.305], [10.006, 3.84, 9.403]], "Si": [[4.032, 7.319, 5.263], [1.698, 0.097, 7.854], [6.639, 7.917, 10.342], [8.624, 2.756, 9.289], [2.251, 6.006, 8.884], [11.11, 8.709, 5.418], [2.439, 8.582, 7.295], [2.446, 3.075, 9.263], [7.025, 1.833, 11.041], [9.19, 7.748, 0.721], [0.804, 1.82, 0.456], [1.579, 2.366, 6.508], [5.674, 3.201, 8.788], [4.84, 6.373, 1.282], [0.47, 0.224, 4.885], [4.568, 4.884, 10.195], [7.918, 9.516, 2.599], [10.102, 4.049, 7.727], [0.734, 4.182, 2.498], [0.849, 6.745, 0.513], [5.567, 5.2, 4.037], [8.496, 4.503, 4.02], [9.567, 7.329, 3.671], [5.311, 8.113, 2.866], [8.249, 10.176, 10.965], [10.663, 3.07, 4.977], [2.561, 0.354, 2.643], [3.189, 3.032, 3.962], [10.259, 0.253, 9.669], [8.797, 10.293, 4.748], [9.18, 6.547, 6.319]]}}, "structure_relaxed_by_dft": {"cubic_cell_side_angstrom": 11.181, "positions_angstrom": {"Ca": [[1.161, 5.507, 5.662], [5.896, 5.993, 7.544], [9.66, 4.68, 0.556], [10.755, 7.475, 8.76], [3.61, 2.764, 0.976], [7.28, 2.182, 6.241], [2.712, 9.817, 0.14], [7.693, 9.165, 7.59], [9.287, 1.715, 2.037], [5.452, 0.292, 2.581], [2.052, 8.368, 3.126]], "N": [[10.186, 5.619, 7.267], [8.981, 6.026, 4.638], [2.63, 9.963, 8.228], [3.598, 1.511, 3.357], [4.208, 4.99, 0.618], [1.35, 0.673, 6.243], [8.862, 9.338, 1.145], [1.698, 7.14, 7.794], [10.429, 10.279, 5.16], [9.336, 9.986, 9.658], [6.287, 9.325, 2.308], [11.151, 3.094, 6.655], [5.747, 6.373, 2.767], [1.901, 0.739, 1.157], [0.54, 5.471, 1.506], [11.177, 4.251, 3.992], [6.826, 2.078, 9.333], [1.614, 2.78, 10.595], [11.129, 7.698, 4.078], [2.476, 3.28, 5.467], [8.538, 8.733, 3.956], [4.12, 3.267, 9.581]], "O": [[1.406, 6.266, 10.222], [3.997, 7.731, 1.819], [2.711, 6.735, 4.614], [8.067, 7.211, 10.79], [10.652, 0.913, 11.12], [5.565, 7.126, 0.031], [1.409, 8.982, 5.99], [5.15, 6.094, 5.372], [9.992, 8.057, 6.522], [8.502, 3.389, 7.685], [8.973, 3.203, 5.004], [6.295, 7.81, 8.768], [1.481, 8.143, 0.927], [6.776, 9.504, 10.556], [2.255, 1.885, 8.042], [9.162, 6.875, 2.093], [0.453, 0.096, 8.837], [10.845, 1.549, 4.308], [3.915, 8.037, 6.694], [3.865, 5.995, 9.171], [7.843, 0.46, 0.319], [3.513, 10.254, 2.25], [5.704, 3.413, 7.209], [7.818, 10.832, 5.908], [1.947, 4.437, 8.402], [1.427, 10.842, 3.675], [2.267, 3.653, 2.697], [10.484, 7.199, 11.085], [7.749, 6.986, 6.881], [0.013, 2.837, 1.565], [8.66, 3.965, 2.495], [8.254, 11.08, 3.267], [6.082, 4.708, 9.524], [5.798, 1.89, 0.885], [4.504, 4.033, 3.752], [9.345, 1.34, 8.894], [8.336, 2.864, 11.034], [6.896, 4.368, 4.447], [4.653, 8.48, 4.299], [9.987, 3.821, 9.395]], "Si": [[4.035, 7.309, 5.254], [1.713, 0.103, 7.824], [6.619, 7.886, 10.303], [8.602, 2.732, 9.277], [2.247, 6.005, 8.862], [11.083, 8.696, 5.411], [2.439, 8.575, 7.279], [2.438, 3.078, 9.249], [6.995, 1.816, 11.023], [9.168, 7.729, 0.71], [0.816, 1.797, 0.455], [1.588, 2.375, 6.5], [5.662, 3.198, 8.782], [4.82, 6.362, 1.279], [0.47, 0.221, 4.873], [4.554, 4.88, 10.191], [7.896, 9.505, 2.575], [10.084, 4.03, 7.718], [0.725, 4.159, 2.493], [0.845, 6.726, 0.515], [5.566, 5.204, 4.018], [8.49, 4.491, 4.007], [9.541, 7.319, 3.659], [5.295, 8.126, 2.846], [8.237, 10.144, 10.924], [10.633, 3.059, 4.97], [2.569, 0.355, 2.653], [3.191, 3.047, 3.97], [10.251, 0.234, 9.64], [8.774, 10.285, 4.731], [9.156, 6.524, 6.306]]}}, "run_times": ["melt and quench on the learned potential PET-MAD-S 1.6 (with VASP's single points, to correct its pressure), 6 runs (97 to 104 atoms): 4,224 to 8,028 s each on 4 vCPUs (AMD EPYC).", "r²SCAN+rVV10 relaxation in VASP, 6 runs (97 to 104 atoms): 223 to 2,918 s each on 16 vCPUs (AMD EPYC, Intel Xeon).", "r²SCAN response to a field in VASP, 4 runs (97 to 104 atoms): 897 to 1,979 s each on 16 vCPUs (AMD EPYC, Intel Xeon).", "r²SCAN+rVV10 force constants in VASP, 4 runs (97 to 104 atoms): 477 to 1,005 s each on 16 vCPUs (AMD EPYC, Intel Xeon).", "r²SCAN+rVV10 elastic constants in VASP, 6 runs (97 to 104 atoms): 618 to 1,439 s each on 16 vCPUs (AMD EPYC, Intel Xeon).", "HSE06 levels in VASP, 4 runs (97 to 104 atoms): 109 to 413 s each on 16 vCPUs (AMD EPYC, Intel Xeon).", "r²SCAN optical spectrum in VASP, 4 runs (97 to 104 atoms): 509 to 714 s each on 16 vCPUs (AMD EPYC, Intel Xeon)."]}